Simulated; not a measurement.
{"formula": "EuFe4Sb12", "space_group": "Im-3", "property": "Bader charges", "method": {"name": "r²SCAN, with Bader's analysis of the density", "program": "our DFT code", "known_error": "In our tests on over 100 crystals, our DFT code's and VASP's mean charges of an element differed by 0.01 e in the median, and by about 0.3 e at most, in perchlorates, where our DFT code's match a calculation with all the electrons."}, "notes": ["A Bader charge is not an oxidation state: in a salt it's usually smaller, and in an alloy it also counts how the atoms share the space.", "Our own script averages the atoms' charges, and gives any maximum of the density on a bond between two like atoms of a non-metal or metalloid to those atoms.", "Electrons between the atoms, as in an electride, count as an atom's unless the density has a maximum there.", "The values leave out spin–orbit coupling.", "The remaining notes are on the crystal's structure and ground state.", "r²SCAN puts Eu's filled 4f levels too high, which narrows the gap of a compound of divalent Eu or closes it, and its volume can be 5% too small. r²SCAN puts the magnetic metals Cr, Fe and Co too low in energy beside many of their compounds, so one that has been made can seem unstable, most of all where that element is among its competing phases.", "r²SCAN can give a metal moments that are too large, or that the real one lacks, and can choose the wrong order."], "caution": "The crystal's structure or ground state is in some doubt; see the notes after the results.", "structure": {"cell": {"a": 9.2}, "sites": [["Eu", "2a", 0, 0, 0], ["Fe", "8c", 0.25, 0.25, 0.25], ["Sb", "24g", 0, 0.1604, 0.3368]], "relaxed_in": "r²SCAN", "starting_structure": "a calculated one from the Open Quantum Materials Database"}, "values": {"mean_charges_e": {"Eu": 1.32, "Fe": 0.0, "Sb": -0.11}, "mean_basin_volumes_Å3": {"Eu": 20.4, "Fe": 13.5, "Sb": 26.2}}, "ground_state": {"method": "r²SCAN", "program": "our DFT code", "energy_above_hull_meV_per_atom": 40, "magnetic_order": "antiferromagnetic", "kind_of_order_is_decided_in_this_method": false}, "notes_on_the_results": {"notes": ["The remaining notes are on the crystal's structure and ground state.", "The magnetic order is undecided, since the lowest states are too close to rank with confidence."]}, "run_times": {"this_property": ["Our DFT code, r²SCAN single point with Bader charges (34 atoms, 128 k-points, spin-polarised): 2.1 min on 16 vCPUs (AMD EPYC)."]}}